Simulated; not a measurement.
{"formula": "BaTiO3", "space_group": "P4mm", "property": "a dopant's or impurity's charge states, levels and formation energy", "of": {"defect": "interstitial Ag"}, "series": ["Guests between the atoms in BaTiO3 (P4mm)", "Ag between the atoms in different crystals"], "results": {"r²SCAN": {"method": {"name": "r²SCAN supercell at one k-point, searched from several starting structures in PBEsol, corrected for its size, and set against HSE06's band edges, with the energies of the states that are stable or nearly so from a larger supercell of 130 atoms", "program": "VASP 6.6.1 for the supercells and the alignment of the band edges, and our DFT code for the host's permittivities, gap in HSE06 and competing phases, with our own scripts for the search, the relaxations and the size correction", "known_error": "As it's run here, against 10 measured levels of interstitials (all in Si or Ge), this method was 0.08 eV off on average, or 7% of the gap (18% at worst), where guessing mid-gap is 27% off. Any that it didn't find in the gap (2) count as at its edge. That passed our mark. As it's run here, against 33 measured levels of 4d and 5d metals on a site (21 in Si or Ge), this method was 0.18 eV off on average, or 14% of the gap (35% at worst), and mostly too high, where guessing mid-gap is 26% off. Any that it didn't find in the gap (5) count as at its edge. That passed our mark. The tests of the method as it's run here weren't blind: the calculation, and our rules for which values count, were refined after results on those cases had been seen, though nothing was fitted to them. Formation energies were checked only for 8 interstitial 3d metals in Si, and were 0.43 eV (16%) from measured ones on average, and mostly too low.", "formation_energies": "They are VASP's, all lowered by 0.48 eV, which is our DFT code's difference from it on single points at a charge of +2, each with its own elements. That is because VASP's PAW files here are lighter. The codes' difference can change with the guest's valence and bonds, so at another charge most of that shift may not apply."}, "values": {"host_band_gap_in_HSE06_eV": 3.31, "stable_charges": [3, 2, 1, 0], "further_charges_may_be_stable": true, "transition_levels": [{"charges": "+3/+2", "above_valence_band_eV": 1.53, "below_conduction_band_eV": 1.78}, {"charges": "+2/+1", "above_valence_band_eV": 2.0, "below_conduction_band_eV": 1.31}, {"charges": "+1/0", "above_valence_band_eV": null, "below_conduction_band_eV": null}], "formation_energy_with_fermi_level_at_valence_band_top_eV": {"+3": -0.12, "+2": 1.4, "+1": 3.4, "0": null}, "formation_energy_with_fermi_level_in_mid_gap_eV": 4.71, "growth_for_these_energies": {"favours_the_defect": "most", "chemical_potentials_from_elements_at_0_K_eV": {"Ag": 0.0}, "in_equilibrium_with": ["elemental Ag"]}, "unpaired_electrons": {"+3": 0, "+2": 1, "+1": 0}, "capture_of_a_carrier": {"charge_before": 3, "captures": "electron", "zero_phonon_line_eV": 1.78, "relaxation_energy_eV": 1.13, "mean_phonon_energy_meV": 76, "huang_rhys_factor": 14.9, "classical_barrier_to_nonradiative_capture_eV": 0.1, "emission_peak_if_radiative_eV": null, "emission_width_at_300_K_eV": null}}, "bader_charges": {"method": "Bader's partition of r²SCAN's density in our DFT code, on VASP's structures and spins, in units of e. They are usually much smaller than formal charges.", "by_the_cell's_charge": {"+3": {"guest": 1.07, "nearest_neighbours": [{"element": "O", "count": 4, "mean_charge": -1.14, "in_the_perfect_crystal": -1.3}]}, "+2": {"guest": 0.82, "nearest_neighbours": [{"element": "O", "count": 4, "mean_charge": -1.21, "in_the_perfect_crystal": -1.3}]}, "+1": {"guest": 0.55, "nearest_neighbours": [{"element": "Ba", "count": 2, "mean_charge": 1.5, "in_the_perfect_crystal": 1.57}, {"element": "O", "count": 4, "mean_charge": -1.26, "in_the_perfect_crystal": -1.3}]}}}, "second_code": {"method": "Our DFT code repeated the stable states in r²SCAN as single points on VASP's structures and spins, with its own PAW files and its own energies of the elements. It then searched each for a lower electronic state, with the spin free and the atoms held. The structures, the band edges, any change in a larger supercell and any hydrogen-like estimate are taken from the first calculation, so those aren't checked.", "levels_above_valence_band": {"(+3/+2)": {"VASP_eV": 1.53, "dft_eV": 1.57, "difference_as_percent_of_the_gap": 1.3}, "(+2/+1)": {"VASP_eV": 2.0, "dft_eV": 1.99, "difference_as_percent_of_the_gap": -0.1}}, "formation_energy_from_the_elements_in_mid_gap": {"dft_eV": 4.71, "difference_as_percent": -9.3}, "search_by_charge": {"+3": "It found no state more than 0.05 eV lower.", "+2": "It found no state more than 0.05 eV lower.", "+1": "It found no state more than 0.05 eV lower."}}, "g0w0": {"method": "Our DFT code ran G₀W₀ from r²SCAN, without spin–orbit coupling, on the host's own cell, with a k-mesh of 4×4×4, and on the defect's closed shells, with the supercell's 60 sites and one k-point. A closed shell's quasiparticle gives the level with the atoms held, and our own code corrects that for the cell's size, taking its charge as a point. VASP's energy of the relaxation that follows is added where an electron leaves, and subtracted where one arrives. A level that takes several electrons at once is the mean of its steps. These levels weren't converged in the cell's size or checked against measurements, and a d or f level can depend strongly on the functional from which G₀W₀ starts.", "host's_gap_eV": 3.32, "levels": {"(+3/+2)": {"r²SCAN's_level_as_percent_of_HSE06's_gap": 46, "G₀W₀'s_level_above_its_valence_band_eV": 1.14, "as_percent_of_its_gap": 34, "steps": [{"from_charge": 3, "to_charge": 2, "G₀W₀'s_level_with_the_atoms_held_eV": 2.24, "r²SCAN's_relaxation_energy_eV": 1.13, "change_in_a_larger_supercell_eV": 0.03}]}, "(+2/+1)": {"r²SCAN's_level_as_percent_of_HSE06's_gap": 60, "G₀W₀'s_level_above_its_valence_band_eV": 1.68, "as_percent_of_its_gap": 50, "steps": [{"from_charge": 1, "to_charge": 2, "G₀W₀'s_level_with_the_atoms_held_eV": 0.79, "r²SCAN's_relaxation_energy_eV": 0.91, "change_in_a_larger_supercell_eV": -0.02}]}}}}, "HSE06": {"method": {"name": "HSE06 supercell at one k-point, with the atoms relaxed from where r²SCAN left them after a search in PBEsol, and corrected for its size, with r²SCAN's changes of energy in a larger supercell of 130 atoms", "program": "Our DFT code, after the semilocal runs in VASP 6.6.1, with our own scripts for the search, the relaxations and the size correction", "known_error": "As it's run here, against 9 measured levels of interstitials (all in Si or Ge), this method was 0.13 eV off on average, or 12% of the gap (28% at worst), where guessing mid-gap is 26% off. Any that it didn't find in the gap (2) count as at its edge. That missed our pass mark, since it lacked over a fifth of the levels. It gave no value for 1 more. As it's run here, against 33 measured levels of 4d and 5d metals on a site (21 in Si or Ge), this method was 0.12 eV off on average, or 10% of the gap (32% at worst), and mostly too high, where guessing mid-gap is 26% off. Any that it didn't find in the gap (6) count as at its edge. That passed our mark. The tests of the method as it's run here weren't blind: the calculation, and our rules for which values count, were refined after results on those cases had been seen, though nothing was fitted to them."}, "values": {"host_band_gap_eV": 3.35, "stable_charges": [3, 2, 1, 0], "further_charges_may_be_stable": true, "transition_levels": [{"charges": "+3/+2", "above_valence_band_eV": 1.36, "below_conduction_band_eV": 1.98}, {"charges": "+2/+1", "above_valence_band_eV": 1.82, "below_conduction_band_eV": 1.52}, {"charges": "+1/0", "above_valence_band_eV": null, "below_conduction_band_eV": null}], "capture_of_a_carrier": {"charge_before": 1, "captures": "hole", "zero_phonon_line_eV": 1.82, "relaxation_energy_eV": 1.02, "mean_phonon_energy_meV": 60, "huang_rhys_factor": 17.1, "classical_barrier_to_nonradiative_capture_eV": 0.16, "emission_peak_if_radiative_eV": 0.8, "emission_width_at_300_K_eV": 0.64}}}, "DD-RSH-CAM": {"method": {"name": "DD-RSH-CAM supercell at one k-point, with the atoms relaxed from where r²SCAN left them after a search in PBEsol, and corrected for its size, with r²SCAN's changes of energy in a larger supercell of 130 atoms", "program": "Our DFT code, after the semilocal runs in VASP 6.6.1, with our own scripts for the search, the relaxations and the size correction", "known_error": "As it's run here, against 9 measured levels of interstitials (all in Si or Ge), this method was 0.23 eV off on average, or 20% of the gap (54% at worst), and mostly too high, where guessing mid-gap is 26% off. Any that it didn't find in the gap (2) count as at its edge. That missed our pass mark, since it lacked over a fifth of the levels. It gave no value for 1 more. As it's run here, against 31 measured levels of 4d and 5d metals on a site (21 in Si or Ge), this method was 0.17 eV off on average, or 13% of the gap (32% at worst), and mostly too high, where guessing mid-gap is 25% off. Any that it didn't find in the gap (6) count as at its edge. That passed our mark. It gave no value for 2 more. The tests of the method as it's run here weren't blind: the calculation, and our rules for which values count, were refined after results on those cases had been seen, though nothing was fitted to them."}, "values": {"host_band_gap_eV": 4.31, "stable_charges": [3, 2, 1, 0], "further_charges_may_be_stable": true, "transition_levels": [{"charges": "+3/+2", "above_valence_band_eV": 1.69, "below_conduction_band_eV": 2.62}, {"charges": "+2/+1", "above_valence_band_eV": 2.34, "below_conduction_band_eV": 1.97}, {"charges": "+1/0", "above_valence_band_eV": null, "below_conduction_band_eV": null}], "capture_of_a_carrier": {"charge_before": 1, "captures": "hole", "zero_phonon_line_eV": 2.34, "relaxation_energy_eV": 1.07, "mean_phonon_energy_meV": 61, "huang_rhys_factor": 17.5, "classical_barrier_to_nonradiative_capture_eV": 0.38, "emission_peak_if_radiative_eV": 1.28, "emission_width_at_300_K_eV": 0.66}}}}, "formation_energy_from_the_elements_in_mid_gap": {"about": "The guest comes from its element at 0 K, and any atom that it replaces returns to its own, so no compound limits their chemical potentials. The Fermi level is in the middle of HSE06's gap, and each method has its own lowest charge there. The elements have r²SCAN's structures and magnetic orders in each method, but for weak moments and moves worth under 0.05 eV, and any change that r²SCAN found in a larger supercell is added in each. Unless it's noted otherwise, the r²SCAN and rev-vdW-DF2 values are VASP's, shifted by our DFT code's difference from it on single points in r²SCAN. The HSE06 value comes from the same code and supercells as its levels, with no dispersion forces. The rev-vdW-DF2 value comes from single points in VASP on r²SCAN's structures and spins, at each charge within 0.5 eV of the lowest in r²SCAN. HSE06's and rev-vdW-DF2's formation energies haven't been checked against measurements. The shift of VASP's values is 0.48 eV downwards.", "r²SCAN": {"program": "VASP, shifted towards our DFT code", "charge": 2, "energy_eV": 4.71}, "HSE06": {"program": "our DFT code", "charge": 2, "energy_eV": 4.82, "by_charge_with_fermi_level_at_valence_band_top_eV": {"+3": 0.11, "+2": 1.47, "+1": 3.29}}, "rev-vdW-DF2": {"program": "VASP, shifted towards our DFT code", "charge": 2, "energy_eV": 4.79}, "agreement": {"on_the_sign": "they agree", "spread_eV": 0.11, "spread_as_percent_of_the_mean_size": 2}}, "explaining_quantities": {"about": "These are for the first supercell, and the charges that came out stable, except those whose energy is only an estimate. Each functional relaxes from the last one's structure, and stops once it's predicted to gain under 8 meV more (16 in r²SCAN, after its first step), so distances may be a few hundredths of an Å off its own minimum, or still the last one's. One k-point can split bonds that should be equal, by as much as 6% for a soft centre in a narrow gap, and so a splitting of that size doesn't show a real distortion. A guest's move off its site may be false too. Orbitals are Kohn–Sham ones at the supercell's one k-point, which misses the band edges, and count from that functional's own valence-band top with no correction for the cell's charge, so they aren't transition levels. The nearest atoms needn't all be bonded.", "host_band_edges_on_r²SCAN's_structure_with_the_mean_potentials_aligned": {"r²SCAN": {"valence_band_top_eV": 0.0, "conduction_band_bottom_eV": 2.18}, "HSE06": {"valence_band_top_eV": -0.72, "conduction_band_bottom_eV": 2.58}}, "r²SCAN": {"moments_and_shares": "within VASP's atomic spheres", "by_charge": {"+3": {"nearest_atoms_Å": {"O": [1.97, 1.97, 1.97, 1.97]}, "largest_move_of_a_host_atom_Å": 0.65, "the_cell's_moment_μB": 0, "highest_filled_orbital": {"eV": -0.47, "percent_on_the_guest": 0}, "lowest_empty_orbital": {"eV": 1.22, "percent_on_the_guest": 41}}, "+2": {"nearest_atoms_Å": {"O": [2.08, 2.08, 2.09, 2.09]}, "largest_move_of_a_host_atom_Å": 0.61, "the_cell's_moment_μB": 1, "moment_on_the_guest_μB": 0.35, "highest_filled_orbital": {"eV": 0.69, "percent_on_the_guest": 38}, "lowest_empty_orbital": {"eV": 1.68, "percent_on_the_guest": 43}}, "+1": {"nearest_atoms_Å": {"O": [2.17, 2.18, 2.21, 2.22], "Ba": [2.59, 2.63]}, "largest_move_of_a_host_atom_Å": 0.56, "the_cell's_moment_μB": 0, "highest_filled_orbital": {"eV": 1.1, "percent_on_the_guest": 43}, "lowest_empty_orbital": {"eV": 2.57, "percent_on_the_guest": 1}}}}, "HSE06": {"moments_and_shares": "Hirshfeld's and Voronoi's, in our DFT code", "by_charge": {"+3": {"nearest_atoms_Å": {"O": [1.96, 1.96, 1.96, 1.96]}, "largest_move_of_a_host_atom_Å": 0.68, "the_cell's_moment_μB": 0, "highest_filled_orbital": {"eV": -0.52, "percent_on_the_guest": 0}, "lowest_empty_orbital": {"eV": 2.48, "percent_on_the_guest": 36}}, "+2": {"nearest_atoms_Å": {"O": [2.08, 2.08, 2.08, 2.08]}, "largest_move_of_a_host_atom_Å": 0.62, "the_cell's_moment_μB": 1, "moment_on_the_guest_μB": 0.38, "highest_filled_orbital": {"eV": 0.62, "percent_on_the_guest": 29}, "lowest_empty_orbital": {"eV": 2.89, "percent_on_the_guest": 39}}, "+1": {"nearest_atoms_Å": {"O": [2.17, 2.18, 2.21, 2.23], "Ba": [2.58, 2.64]}, "largest_move_of_a_host_atom_Å": 0.56, "the_cell's_moment_μB": 0, "highest_filled_orbital": {"eV": 1.06, "percent_on_the_guest": 33}, "lowest_empty_orbital": {"eV": 3.81, "percent_on_the_guest": 1}}}}, "DD-RSH-CAM": {"moments_and_shares": "Hirshfeld's and Voronoi's, in our DFT code", "by_charge": {"+3": {"nearest_atoms_Å": {"O": [1.95, 1.95, 1.95, 1.95]}, "largest_move_of_a_host_atom_Å": 0.69, "the_cell's_moment_μB": 0, "highest_filled_orbital": {"eV": -0.51, "percent_on_the_guest": 0}, "lowest_empty_orbital": {"eV": 3.4, "percent_on_the_guest": 36}}, "+2": {"nearest_atoms_Å": {"O": [2.07, 2.08, 2.08, 2.08]}, "largest_move_of_a_host_atom_Å": 0.64, "the_cell's_moment_μB": 1, "moment_on_the_guest_μB": 0.38, "highest_filled_orbital": {"eV": 0.44, "percent_on_the_guest": 26}, "lowest_empty_orbital": {"eV": 3.97, "percent_on_the_guest": 40}}, "+1": {"nearest_atoms_Å": {"O": [2.17, 2.18, 2.2, 2.22], "Ba": [2.58, 2.65]}, "largest_move_of_a_host_atom_Å": 0.56, "the_cell's_moment_μB": 0, "highest_filled_orbital": {"eV": 1.06, "percent_on_the_guest": 30}, "lowest_empty_orbital": {"eV": 4.79, "percent_on_the_guest": 1}}}}}, "structure": {"host": {"relaxed_in": "r²SCAN", "relaxed_by": "our DFT code", "cell": {"a": 3.972, "c": 4.113}, "sites": [["Ba", "1a", 0, 0, 0], ["Ti", "1b", 0.5, 0.5, 0.4818], ["O", "1b", 0.5, 0.5, 0.0394], ["O", "2c", 0.5, 0, 0.5223]], "starting_structure": "a measured one from the Crystallography Open Database"}, "defect_in_r²SCAN": {"supercell_vectors_Å": [[-3.972, -7.944, -4.113], [3.972, -7.944, 4.113], [-7.944, 3.972, 4.113]], "the_16_nearest_atoms_from_the_guest_by_charge_Å": {"+3": [["O", 1.97, 0.0, 0.06], ["O", -1.97, 0.0, 0.04], ["O", 0.0, 1.97, 0.06], ["O", 0.01, -1.97, 0.03], ["Ba", 0.02, 0.03, 2.64], ["Ba", -0.03, -0.02, -2.65], ["Ti", 2.07, 2.08, -0.15], ["Ti", -2.09, -2.08, -0.16], ["Ti", 2.08, -2.08, -0.17], ["Ti", -2.09, 2.08, -0.16], ["O", 1.95, 1.96, -1.96], ["O", -1.98, 1.98, -1.97], ["O", -1.98, -1.98, -1.98], ["O", 1.98, -1.98, -1.99], ["O", -1.95, -1.94, 2.15], ["O", -1.98, 1.98, 2.21]], "+2": [["O", -2.08, 0.01, 0.06], ["O", 0.02, -2.08, 0.05], ["O", 2.08, 0.01, 0.08], ["O", 0.0, 2.08, 0.09], ["Ba", -0.02, -0.01, -2.63], ["Ba", 0.03, 0.04, 2.63], ["Ti", 2.04, 2.05, -0.11], ["Ti", -2.06, -2.05, -0.11], ["Ti", 2.05, -2.06, -0.13], ["Ti", -2.06, 2.06, -0.12], ["O", 1.95, 1.96, -1.93], ["O", -1.97, -1.97, -1.95], ["O", -1.97, 1.99, -1.94], ["O", 1.98, -1.97, -1.96], ["O", -1.94, -1.94, 2.17], ["O", -1.98, 1.98, 2.23]], "+1": [["O", -2.17, 0.04, 0.1], ["O", 0.07, -2.17, 0.09], ["O", 0.05, 2.2, 0.12], ["O", 2.22, 0.03, 0.12], ["Ba", 0.02, 0.02, -2.59], ["Ba", 0.07, 0.07, 2.63], ["Ti", -2.02, -1.98, -0.05], ["Ti", 2.03, -1.98, -0.08], ["Ti", -2.0, 2.05, -0.06], ["Ti", 2.03, 2.04, -0.06], ["O", -1.93, -1.94, -1.89], ["O", -1.92, 2.0, -1.89], ["O", 2.01, -1.93, -1.91], ["O", 1.98, 1.99, -1.89], ["O", -1.9, -1.91, 2.19], ["O", -1.94, 2.0, 2.25]]}}}, "notes": {"on all the methods": ["By its imaginary polar vibration the perfect crystal would distort at 0 K, and these numbers are for the undistorted form.", "Charges from +3 to −1 were calculated, in a supercell of 60 atoms whose images lie 9.8 Å apart. There, at one mean-value k-point, away from Γ, VASP relaxed 92 defect structures with PBEsol, and then, with r²SCAN, the best at each charge that the defect held. A relaxation stops, often at its first step in the second functional, once it is predicted to gain under 4 meV more in the first or 8 meV in the second (16 after its first step), and that gain is counted. One that runs out of steps may have up to 50 meV left. The size correction (after Kumagai and Oba) uses a static permittivity taken as 21 to over 200 by axis. In our DFT code's perturbation theory with r²SCAN a polar vibration is imaginary, at 130i cm⁻¹, so the crystal has no static permittivity of its own, and that vibration is taken as real and very soft. Of the structures in PBEsol, 72 began from random places, at charges of +3, +2 and +1. An earlier best structure at each such charge was also relaxed further in PBEsol, towards a tolerance of 0.2 meV. Where PBEsol left other forms near the best there, the lowest few were relaxed in r²SCAN too. That stage found no clearly lower state that is counted.", "No charge more positive than +3 was calculated, though it may reach one, so a level may be missing, and the formation energy too high.", "Only its likeliest places and some random ones were calculated, so a lower one may have been missed.", "A guest that takes a host atom's site, and leaves that atom between the others, can count as this defect too, but the search often misses such forms. The values aren't compared with those of the two as separate defects, which may cost less.", "Only the nearest neighbours are listed, so longer bonds may be left out.", "Every value leaves out spin–orbit coupling, which in r²SCAN hardly changes the host's gap.", "The host was relaxed with its symmetry kept. On a coarser k-mesh that both codes took, VASP's gap with the supercell's PAW files differs from our DFT code's in HSE06 by −0.095 eV (−2.9%), and in DD-RSH-CAM by −0.104 eV (−2.4%). The conduction-band bottom is set by our DFT code's gap, so depths below it from VASP's cells would change by as much against VASP's own.", "DD-RSH-CAM's share of exact exchange comes from the electronic permittivity in r²SCAN, and wasn't made self-consistent. Fitted to the screening in the random-phase approximation on r²SCAN's bands, its inverse range is 1.45 Å⁻¹.", "The search can still miss a lower structure. In 91 settled defects of a random sample, twelve further random starting structures at each charge that they held lowered the least energy at some Fermi level by over 0.1 eV in 11, in r²SCAN's first supercell. The median of those falls was 0.4 eV (17% of the gap), and the largest 1.9 eV. Counting unstable charges too, 27 of 424 states fell by over 0.1 eV. This record's search had one more round than was tested there, and how often that still misses a structure wasn't measured.", "To scale any error here, 0.1 eV is 3% of this crystal's gap in HSE06. The tests and other runs of ours that the methods' notes cite mostly used earlier builds of the programs."], "on r²SCAN": ["Aligned by the mean electrostatic potential, HSE06's valence-band top lies 0.73 eV below r²SCAN's, and its conduction-band bottom 0.40 eV above r²SCAN's, whose gap is 2.18 eV with the supercell's settings. Unless it is said below, a deep level stays put while those edges move, so its depth changes by that edge's shift.", "With r²SCAN, VASP also relaxed the states that are stable or nearly so in a larger supercell, of 130 atoms whose images lie 12.6 Å apart, and corrected them likewise. That changed their energies by −0.11 eV at +3, −0.09 eV at +2 and −0.10 eV at +1. The results include those changes, while the structures and the relaxation that follows a capture are the first cell's. Any other charge takes the change of the nearest one that was repeated. Counting from the valence-band top, the first cell alone gave (+3/+2) at 1.50 eV; (+2/+1) at 2.01 eV; (+1/0) not settled.", "The level (+1/0) isn't settled: at a charge of 0, its electron might trap itself in so polar a crystal, and no distortion that would trap it was calculated. It isn't known whether the defect can turn negative.", "At a charge of +1, it has 4 O at 2.17 to 2.22 Å and 2 Ba at 2.59 to 2.63 Å. At a charge of +2, with one unpaired electron and 89% of the atoms' spin on one Ag and four O, it has 4 O at 2.08 Å. At a charge of +3, it has 4 O at 1.97 Å.", "At a charge of +3 the defect can capture an electron from the conduction-band bottom, which frees 1.78 eV. The atoms then move, by 1.3 amu^½ Å in mass-weighted distance, and give 1.13 eV to phonons, so the emission peaks at 0.65 eV. Of that relaxation, 0.41 eV is the correction for the cell's size, mostly for the ions' polarisation beyond it. The motion and its forces are only those within the cell. By the forces that set off that motion, the phonons' mean energy is 76 meV, and so the Huang–Rhys factor is 15. That makes the band 0.69 eV wide at half its height in the cold, and 0.73 eV at 300 K. The two states' parabolas cross 0.10 eV up, which is the classical barrier to capture without light. Any error in HSE06's gap passes into these energies. Stiff modes rule the phonons' mean energy, so the Huang–Rhys factor is a lower bound. This isn't the light of a transition within Ag's own d or f shells, which wasn't calculated. By these energies so much of what the capture frees goes to phonons that it would hardly give light, so its peak and width are only for information. In our tests of an earlier version of this method in GaN, emission peaks were 0.15 to 0.9 eV too low, or 4 to 26% of its gap.", "Where Ag has a partly filled d or f shell, its levels are less sure, since r²SCAN misplaces such a shell.", "These further numbers aren't settled. With a calculated band mass of 0.67 free-electron masses, a hydrogen-like model would bind the electron at a charge of 0 by under 0.01 eV.", "These numbers aren't settled, and are only for information. With the Fermi level at the valence-band top, the formation energy came out at 6.71 eV or less at a charge of 0. A bound isn't a run's energy, but that of the next charge with a weakly bound carrier added.", "With the Fermi level less than 0.04 eV above the valence-band top its energy is below zero, so it would form until it had pushed the Fermi level back.", "In such a compound of Ti, HSE06's gap may be too wide as well as too narrow, and the levels' depths err with it. The edges' error also passes into the formation energies of charged states, and of those with a shallow or localised carrier.", "The chemical potentials rest on energies at 0 K in r²SCAN, by our DFT code, of the elements, the host and any competing phases, each relaxed within its symmetry and searched for lower magnetic states in small cells. Those phases were picked from lists of known and predicted crystals by earlier calculations and learned potentials' estimates, so one may have been missed. Unmeasured cells that seem to be only the host with a little of the guest weren't counted."], "on HSE06": ["Our DFT code then relaxed the perfect cell and three of the defect's structures in HSE06, on the same lattice. The perfect cell's atoms moved by up to 0.03 Å, which gained 0.16 eV, and the defect's structures were given the same moves beforehand. The valence-band top and the gap of 3.35 eV are HSE06's by our DFT code for the crystal's own cell, whose atoms were relaxed likewise, but on a k-mesh and with its symmetry kept. That widened the gap by 0.04 eV.", "At each structure's end our DFT code searched for a lower electronic state, with the net spin free. The atoms were held in that search, so it can miss a state that is lower only once they have moved. For the states that count it found none more than 0.03 eV lower.", "With r²SCAN, VASP also relaxed the states that are stable or nearly so in a larger supercell, of 130 atoms whose images lie 12.6 Å apart, and corrected them likewise. That changed their energies by −0.11 eV at +3, −0.09 eV at +2 and −0.10 eV at +1. HSE06 wasn't run in that cell, and its energies at those charges are given the same changes. Any other charge takes the change of the nearest one that was repeated.", "As the Fermi level rises through the gap, the defect's charge goes from +3 to +2, then +1, then 0. (+3/+2) lies 1.36 eV above the valence-band top and 1.98 eV below the conduction-band bottom. (+2/+1) lies 1.82 eV above the valence-band top and 1.52 eV below the conduction-band bottom. (+1/0) isn't settled: at a charge of 0, its electron might trap itself in so polar a crystal, and no distortion that would trap it was calculated. It isn't known whether the defect can turn negative.", "Counting from the valence-band top, the study from r²SCAN's energies, in HSE06's gap of 3.31 eV on r²SCAN's structure, has (+3/+2) at 1.53 eV; (+2/+1) at 1.99 eV; (+1/0) not settled.", "At a charge of +1, it has 4 O at 2.17 to 2.23 Å and 2 Ba at 2.58 to 2.64 Å. At a charge of +2, with one unpaired electron and 91% of the atoms' spin on one Ag and four O, it has 4 O at 2.08 Å. At a charge of +3, it has 4 O at 1.96 Å.", "The defect's own relaxation in HSE06 gained 0.05 eV at +3, 0.03 eV at +2 and 0.04 eV at +1.", "At a charge of +1 the defect can capture a hole from the valence-band top, which frees 1.82 eV. The atoms then move, by 2.0 amu^½ Å in mass-weighted distance, and give 1.02 eV to phonons, so the emission peaks at 0.80 eV. Of that relaxation, 0.33 eV is the correction for the cell's size, mostly for the ions' polarisation beyond it. The motion and its forces are only those within the cell. By the forces that set off that motion, the phonons' mean energy is 60 meV, and so the Huang–Rhys factor is 17. That makes the band 0.58 eV wide at half its height in the cold, and 0.64 eV at 300 K. The two states' parabolas cross 0.16 eV up, which is the classical barrier to capture without light. Any error in HSE06's gap passes into these energies. Stiff modes rule the phonons' mean energy, so the Huang–Rhys factor is a lower bound. This isn't the light of a transition within Ag's own d or f shells, which wasn't calculated. This hybrid's light, as it's calculated here, wasn't checked against measurement.", "Where Ag has a partly filled d or f shell, its levels are less sure, since its starting structures and spins come from semilocal functionals, and a hybrid too can misplace such a shell.", "In such a compound of Ti, HSE06's gap may be too wide as well as too narrow, and the levels' depths err with it."], "on DD-RSH-CAM": ["Our DFT code then relaxed the perfect cell and three of the defect's structures in DD-RSH-CAM, on the same lattice. The perfect cell's atoms moved by up to 0.04 Å, which gained 0.24 eV, and the defect's structures were given the same moves beforehand. The valence-band top and the gap of 4.31 eV are DD-RSH-CAM's by our DFT code for the crystal's own cell, whose atoms were relaxed likewise, but on a k-mesh and with its symmetry kept. That widened the gap by 0.05 eV. DD-RSH-CAM's share of exact exchange falls from 100% at short range to 18% at long range, which is the inverse of the crystal's electronic permittivity, and is half way between at 0.3 Å. Where a band edge is made of d levels whose shell isn't full, DD-RSH-CAM's gap can be far too wide: by 1 to 3 eV in the monoxides from MnO to NiO (Liu et al., 2020, J. Phys.: Condens. Matter 32, 015502). In our tests it is 0.7 eV too wide in TiO₂, whose shell is empty, and in LiCoO₂, whose cobalt has no moment, it is 6.5 eV where HSE06 gives 4.2.", "At each structure's end our DFT code searched for a lower electronic state, with the net spin free. The atoms were held in that search, so it can miss a state that is lower only once they have moved. For the states that count it found none more than 0.03 eV lower.", "With r²SCAN, VASP also relaxed the states that are stable or nearly so in a larger supercell, of 130 atoms whose images lie 12.6 Å apart, and corrected them likewise. That changed their energies by −0.11 eV at +3, −0.09 eV at +2 and −0.10 eV at +1. DD-RSH-CAM wasn't run in that cell, and its energies at those charges are given the same changes. Any other charge takes the change of the nearest one that was repeated.", "As the Fermi level rises through the gap, the defect's charge goes from +3 to +2, then +1, then 0. (+3/+2) lies 1.69 eV above the valence-band top and 2.62 eV below the conduction-band bottom. (+2/+1) lies 2.34 eV above the valence-band top and 1.97 eV below the conduction-band bottom. (+1/0) isn't settled: at a charge of 0, its electron might trap itself in so polar a crystal, and no distortion that would trap it was calculated. It isn't known whether the defect can turn negative.", "Counting from the valence-band top, the study from r²SCAN's energies, in HSE06's gap of 3.3 eV, has (+3/+2) at 1.53 eV; (+2/+1) at 1.99 eV; (+1/0) not settled. That puts (+3/+2) 1.78 eV and (+2/+1) 1.31 eV below HSE06's conduction-band bottom.", "At a charge of +1, it has 4 O at 2.17 to 2.22 Å and 1 Ba at 2.58 Å. At a charge of +2, with one unpaired electron and 90% of the atoms' spin on one Ag and four O, it has 4 O at 2.08 Å. At a charge of +3, it has 4 O at 1.95 Å.", "The defect's own relaxation in DD-RSH-CAM gained 0.09 eV at +3, 0.06 eV at +2 and 0.06 eV at +1.", "At a charge of +1 the defect can capture a hole from the valence-band top, which frees 2.34 eV. The atoms then move, by 2.1 amu^½ Å in mass-weighted distance, and give 1.07 eV to phonons, so the emission peaks at 1.28 eV. Of that relaxation, 0.36 eV is the correction for the cell's size, mostly for the ions' polarisation beyond it. The motion and its forces are only those within the cell. By the forces that set off that motion, the phonons' mean energy is 61 meV, and so the Huang–Rhys factor is 17. That makes the band 0.60 eV wide at half its height in the cold, and 0.66 eV at 300 K. The two states' parabolas cross 0.38 eV up, which is the classical barrier to capture without light. Any error in DD-RSH-CAM's gap passes into these energies. Stiff modes rule the phonons' mean energy, so the Huang–Rhys factor is a lower bound. This isn't the light of a transition within Ag's own d or f shells, which wasn't calculated. This hybrid's light, as it's calculated here, wasn't checked against measurement.", "Where Ag has a partly filled d or f shell, its levels are less sure, since its starting structures and spins come from semilocal functionals, and a hybrid too can misplace such a shell."]}, "run_times": ["HSE06 single point, with a search for lower states, in our DFT code, 2 runs (60 to 61 atoms): 219 to 387 s each on 8 vCPUs (AMD EPYC).", "HSE06 relaxation, with a search for lower states, in our DFT code, 4 runs (60 to 61 atoms): 163 to 2,144 s each on 8 vCPUs (AMD EPYC, Intel Xeon).", "HSE06 band edges of the host in our DFT code (5 atoms): 8 s on 16 vCPUs (AMD EPYC).", "HSE06 relaxation of the host's own cell in our DFT code (5 atoms): 14 s on 8 vCPUs (AMD EPYC).", "HSE06 band edges of the host in our DFT code (5 atoms): 40 s on 8 vCPUs (Intel Xeon).", "DD-RSH-CAM single point, with a search for lower states, in our DFT code, 2 runs (60 to 61 atoms): 339 to 1,005 s each on 8 vCPUs (AMD EPYC, Intel Xeon).", "DD-RSH-CAM relaxation, with a search for lower states, in our DFT code, 4 runs (60 to 61 atoms): 299 to 1,273 s each on 8 vCPUs (AMD EPYC, Intel Xeon).", "DD-RSH-CAM band edges of the host in our DFT code (5 atoms): 9 s on 16 vCPUs (AMD EPYC).", "DD-RSH-CAM relaxation of the host's own cell in our DFT code (5 atoms): 21 s on 8 vCPUs (AMD EPYC).", "DD-RSH-CAM band edges of the host in our DFT code (5 atoms): 21 s on 8 vCPUs (AMD EPYC).", "HSE06 single point of a reference in our DFT code (1 atoms): 16 s on 8 vCPUs (AMD EPYC).", "r²SCAN single point, with a search for lower states, in our DFT code, 4 runs (60 to 61 atoms): 29 to 106 s each on 8 vCPUs (AMD EPYC, Intel Xeon).", "r²SCAN single point of a reference in our DFT code (1 atoms): 4 s on 8 vCPUs (AMD EPYC).", "G₀W₀ of the host in our DFT code (5 atoms): 9 s on 16 vCPUs (AMD EPYC).", "G₀W₀ of a doped supercell in our DFT code, 2 runs (61 atoms): 157 to 163 s each on 16 vCPUs (Intel Xeon)."]}